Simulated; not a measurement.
{"formula": "LaAg", "space_group": "Pm-3m", "property": "relaxed structure and ground state", "method": {"name": "rev-vdW-DF2", "program": "VASP 6.6.1", "in_general": "The crystal is relaxed with density functional theory in VASP, a plane-wave PAW code, using rev-vdW-DF2, a nonlocal van der Waals functional, with spin. DFT starts from a learned potential's guess (PET-MAD or PET-OMat) where that lies near the starting structure, and from the starting structure too where the guess goes far. A few collinear magnetic orders are tried wherever a moment survives, and the relaxation keeps the starting symmetry unless such an order lowers it. All this is at 0 K, for perfectly ordered crystals, without zero-point energy, spin–orbit coupling or a Hubbard U. VASP gives the energies, forces and stresses, and our own optimiser moves the atoms and the cell, with the stress corrected for the finite cutoff."}, "structure": {"cell": {"a": 3.788}, "sites": [["La", "1a", 0, 0, 0], ["Ag", "1b", 0.5, 0.5, 0.5]], "relaxed_in": "rev-vdW-DF2", "starting_structure": "a calculated one from the Materials Project", "before_relaxation": {"space_group": "Pm-3m", "cell": {"a": 3.811}, "sites": [["La", "1a", 0, 0, 0], ["Ag", "1b", 0.5, 0.5, 0.5]]}}, "values": {"volume_Å3_per_atom": 27.18, "density_g_per_cm3": 7.54, "formation_energy_eV_per_atom": -0.274, "band_gap_eV": 0.0, "magnetic_order": "none"}, "notes_on_the_results": {"notes": ["Relaxed LaAg: space group Pm-3m, 2 atoms in the primitive cell, 27.18 Å³ per atom, 7.54 g/cm³", "Neighbours: La has 8 Ag at 3.28 Å and 6 La at 3.79 Å. Ag has 8 La at 3.28 Å and 6 Ag at 3.79 Å.", "Formation energy: −0.274 eV per atom, from double hcp La (space group P6_3/mmc) and fcc Ag (space group Fm-3m).", "Magnetism: no moments. No lower state came from starting with parallel spins.", "Band gap (rev-vdW-DF2): none, so it is a metal. The density of states at the Fermi level, averaged over about 0.1 eV, is 1.01 per eV per atom."]}, "run_times": {"this_calculation": ["The learned potential PET-MAD, first guess at the structure, which DFT may not use (2 atoms): 10 s on 4 vCPUs (AMD EPYC).", "VASP, rev-vdW-DF2 single point, 3 runs (2 atoms, light settings): from 17 s (686 k-points) to 36 s (686 k-points, spin-polarised) on 16 vCPUs (AMD EPYC), summing to 74 s.", "The learned potential PET-OMat, finite-difference Hessian to precondition DFT's relaxation, 2 runs (2 atoms): 8 to 10 s each on 4 vCPUs.", "VASP, rev-vdW-DF2 relaxation, 2 runs (2 atoms): 53 s (864 k-points, 2 steps) and 82 s (2,048 k-points, 3 steps) on 16 vCPUs (AMD EPYC).", "VASP, rev-vdW-DF2 single point with band energies (2 atoms, 864 k-points, bands at 85 k-points): 28 s on 16 vCPUs (Intel Xeon).", "Together these used 65 vCPU-minutes."]}}